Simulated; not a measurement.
{"formula": "Mg4Sb2O9", "space_group": "P-3c1", "property": "relaxed structure and formation energy", "method": {"name": "r²SCAN", "program": "dft", "known_error": "On oxides and halides in our tests, it missed measured formation enthalpies by 0.07 eV per atom and volumes by 1% on average. Its competing phases and elements may have used one too. Put on one zero, their energies agreed within 0.13 meV per atom in nine of ten, but about one magnetic run in fifty ended in another state."}, "notes": ["A learned potential took the relaxation's first steps, and DFT finished it. No distortion of lower symmetry was looked for, except any that an order of spins or orbitals brings, so the crystal may be unstable against one.", "The values with spin–orbit coupling rest on a further run, with no atom moved. All the others leave it out.", "The hull is built from a list of measured and predicted phases of these elements, in the same method. Most of those were relaxed by a learned potential and then loosely by DFT, which in a few left the potential's cell as it was.", "A label such as Mg1 counts that element's sites, in the structure's order.", "The formation energy is relative to hcp Mg, rhombohedral Sb and O₂ molecules.", "The gap in r²SCAN is typically 20 to 30% too narrow, by our tests."], "values": {"formation_energy_eV_per_atom": -2.375, "energy_above_hull_meV_per_atom": 0, "cohesive_energy_eV_per_atom": 4.87, "band_gap_eV": 3.73, "gap_is_direct": false, "least_direct_gap_eV": 3.8, "density_g_per_cm3": 4.98, "volume_Å3_per_atom": 10.77, "magnetic_order": "none", "formation_energy_with_spin_orbit_eV_per_atom": -2.37, "band_gap_with_spin_orbit_eV": 3.74, "least_direct_gap_with_spin_orbit_eV": 3.8, "dimensions_of_bonding": 3, "is_polar": false, "nearest_neighbours_Å": {"Sb–O": 1.93, "Mg–O": 2.05}, "neighbours": {"Mg1": "6 O (3 at 2.06 and 3 at 2.15 Å) [MgO₆ octahedron, angles 80 to 100°]", "Mg2": "6 O (3 at 2.05 and 3 at 2.14 Å) [MgO₆ octahedron, angles 81 to 103°]", "Sb": "6 O (3 at 1.93 and 3 at 2.09 Å) [SbO₆ octahedron, angles 76 to 103°]", "O1": "2 Mg at 2.05 Å and 2 Sb at 2.09 Å", "O2": "1 Sb at 1.93 Å and 3 Mg (1 at 2.06, 1 at 2.14 and 1 at 2.15 Å)"}, "shortest_distances_of_other_pairs_Å": {"Mg–Mg": 2.85, "Sb–Sb": 2.96, "Mg–Sb": 3.04}, "lowest_mixture_of_other_formulas": [{"formula": "MgSb2O6", "space_group": "P4_2/mnm", "share_of_atoms": 0.6, "formation_energy_eV_per_atom": -1.954, "structure_is_from": "the Materials Project"}, {"formula": "MgO", "space_group": "Fm-3m", "share_of_atoms": 0.4, "formation_energy_eV_per_atom": -2.973, "structure_is_from": "the Materials Project"}], "energy_above_that_mixture_meV_per_atom": -13}, "structure": {"cell": {"a": 5.169, "c": 13.962}, "sites": [["Mg", "4d", "1/3", "2/3", 0.0175], ["Mg", "4d", "1/3", "2/3", 0.3131], ["Sb", "4c", 0, 0, 0.1441], ["O", "6f", 0.2864, 0, 0.25], ["O", "12g", 0.0288, 0.3525, 0.9144]], "relaxed_in": "r²SCAN", "before_relaxation": {"source": "a calculated one from the Alexandria database", "space_group": "P-3c1", "cell": {"a": 5.235, "c": 14.121}, "sites": [["Mg", "4d", "1/3", "2/3", 0.0181], ["Mg", "4d", "1/3", "2/3", 0.3129], ["Sb", "4c", 0, 0, 0.1442], ["O", "6f", 0.2864, 0, 0.25], ["O", "12g", 0.0294, 0.3538, 0.9143]]}}, "notes_on_the_results": {"notes": ["Through its 6 O, Mg1 shares a face with 1 Mg, edges with 3 Mg, and corners with 3 Mg (Mg–O–Mg 131°) and 6 Sb. Through its 6 O, Mg2 shares a face with 1 Mg, edges with 3 Sb, and corners with 6 Mg (Mg–O–Mg 115 to 131°) and 3 Sb. Through its 6 O, Sb shares a face with 1 Sb, edges with 3 Mg, and corners with 9 Mg.", "Another structure of this formula, one from the Materials Project in space group P-1, lies 15 meV per atom above the crystal.", "The relaxed crystal is itself among the listed phases, one from Alexandria.", "No moments survive from a start with parallel spins.", "The band gap is indirect, from M to Γ. The least direct gap lies at Γ."]}, "run_times": {"relaxation_and_ground_state": ["The learned potential PET-MAD, first guess at the structure, which DFT may not use (30 atoms): 19 s on 4 vCPUs (AMD EPYC).", "r²SCAN single point, 2 runs (30 atoms, 36 k-points): 14 s and 24 s (spin-polarised) on 4 vCPUs (AMD EPYC).", "r²SCAN single point (30 atoms, 144 k-points): 11 s on 16 vCPUs (AMD EPYC).", "r²SCAN relaxation (30 atoms, 36 k-points, 6 steps): 6 s on 16 vCPUs (AMD EPYC).", "r²SCAN single point with band energies (30 atoms, 36 k-points, bands at 48 k-points): 12 s on 16 vCPUs (AMD EPYC).", "r²SCAN single point with band energies (30 atoms, 36 k-points, bands at 11 k-points): 10 s on 4 vCPUs (AMD EPYC).", "r²SCAN+SOC single point with band energies (30 atoms, 36 k-points, bands at 7 k-points): 18 s on 16 vCPUs (AMD EPYC).", "Together these used 17 vCPU-minutes."]}}